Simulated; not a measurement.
{"material": "Cmcm HfSi₂(021) on Pm-3m HoTl(110)", "family": "joints between two conductors", "design": {"substrate": "HoTl", "film": "HfSi2", "fit": 1}, "method": "One abrupt interface between two stoichiometric slabs in vacuum, at 0 K, with the film strained to the substrate. Indices are on the axes of each space group's standard setting. Each crystal was relaxed beforehand in r²SCAN+rVV10 in VASP. The learned potential PET-MAD ranked its faces and endings, and with D3 chose the arrangement, and but for magnetic metals and some other magnets set the film's thinning and inner displacements and each slab's far face, which DFT holds as they are. r²SCAN+rVV10 in our DFT code (PAW, 480 eV, dipole correction) relaxed up to 6 Å on each side of the interface, and the same atoms of each slab alone, for up to three pairs of endings. The values are those of the pair with the highest work of separation less the cost of its two cuts, which is the potential's less what the bare slabs gain in DFT.", "check_against_measurements": {"summary": "The works were compared with published values for 30 pairs. The 6 pairs of solid elements, whose values rest on estimated surface energies, were 0.27 J/m² off (root mean square), but the 24 of a metal on a carbide, nitride or boride, mostly measured as liquid drops and then raised by 28% (the median by which the solid metals' calculated surface energies exceed their liquids' measured surface tensions), were 1.3 J/m² too high on average, and their differences hardly beat predicting none (1.15 against 1.26 J/m²). The work functions of 41 faces, nearly all of elements, were 0.31 eV off, and 0.11 eV too low on average. Works between other compounds, and the distance, are unchecked. About a fifth of the library was added after this comparison: most of its magnets, ordered alloys and semimetals, every crystal of over 24 atoms, and those with Pr, Nd or a noble gas.", "properties": {"work of separation": {"bar": "missed, with an error in a change of 1.18 J/m², against a bar of 0.45 and 1.44 for predicting no change", "least_change_taken_as_resolved": "1.45 J/m²"}, "contact potential": {"bar": "missed, with an error in a change of 0.41 eV, against a bar of 0.30 and 0.82 for predicting no change", "least_change_taken_as_resolved": "0.45 eV"}}}, "known_limit": "Where our DFT code holds a lanthanide's 4f shell in the core, it uses pslibrary's PAW files with an added f projector. That projector was set by agreement with VASP, so a repeat in VASP isn't wholly independent.", "warnings": ["The 4f electrons of Ho are held in the core, as for a trivalent atom, by pslibrary's PAW files with an added f projector that was set by agreement with VASP.", "Nothing tests how far the two crystals would react in time, or whether this interface could be grown. Other faces, endings or oxygen contents can give very different values."], "substrate": {"formula": "HoTl", "space_group": "Pm-3m", "lattice_lengths_A": [3.731, 3.731, 3.731], "face": "(110)", "cells_in_the_ending": 1, "outer_planes_before_relaxing": "HoTl, HoTl at 2.6 Å", "on_the_relaxed_bare_face": "each element's outermost atom lies at a depth of 0.0 Å for Tl and 0.1 Å for Ho", "bare_work_function_eV": 3.79}, "film": {"formula": "HfSi2", "space_group": "Cmcm", "lattice_lengths_A": [3.649, 14.542, 3.638], "face": "(021)", "cells_in_the_ending": 1, "outer_planes_before_relaxing": "Si, Si at 0.3 Å, Hf₂ at 1.2 Å, Si at 2.0 Å", "on_the_relaxed_bare_face": "each element's outermost atom lies at a depth of 0.0 Å for Si and 1.0 Å for Hf", "note": "The lattice lengths are the unstrained crystal's, and the bare levels the strained film's.", "bare_work_function_eV": 4.88}, "fit": "2 cells of HfSi₂(021) on 3 of HoTl(110), with [100] along [001], in 59.1 Å² and 78 atoms; the film is strained by +2.2% and −2.6% in the plane and −0.2% along its normal", "values": {"work_of_separation_J_per_m2": 2.34, "shortest_distance_across_A": 2.78, "contact_potential_eV": 1.09}, "standard_errors": {}, "definitions": {"work_of_separation_J_per_m2": "The energy to part the interface into two relaxed slabs, with the film still strained.", "shortest_distance_across_A": "The shortest distance between an atom of the substrate and one of the film.", "contact_potential_eV": "The film's work function less the substrate's, on the bare faces that join."}, "search": ["the learned potential PET-MAD, with D3's dispersion, relaxed 32 placings, and has a work of separation of 2.60 J/m² for this one", "HoTl ends, before relaxing and in one cell of its face, in HoTl, HoTl at 2.6 Å", "HfSi₂ ends, before relaxing and in one cell of its face, in Si, Si at 0.3 Å, Hf₂ at 1.2 Å, Si at 2.0 Å", "the potential has no spin, and was given Y in place of Ho"], "other_endings": [], "bonding": "shortest distance across 2.78 Å (Si–Ho, the film's atom first); contacts within 1.17 times their covalent radii and 0.7 Å of both atoms' shortest: Si–Ho 13.5 per nm² at 2.78–3.25 Å, Si–Tl 5.1 per nm² at 2.80–2.84 Å, Hf–Ho 5.1 per nm² at 3.34–3.49 Å, Hf–Tl 5.1 per nm² at 3.45–3.57 Å", "structure": {"cell_A": [[3.731, 0.0, 0.0], [0.0, 15.83, 0.0], [0.0, 0.0, 38.4]], "symbols": "Ho Tl Ho Tl Ho Tl Ho Tl Ho Tl Ho Tl Ho Tl Ho Tl Ho Tl Ho Tl Ho Tl Ho Tl Ho Tl Ho Tl Ho Tl Si Si Hf Hf Si Si Si Si Hf Hf Si Si Si Si Hf Hf Si Si Si Si Hf Hf Si Si Si Si Hf Hf Si Si Si Si Hf Hf Si Si Si Si Hf Hf Si Si Si Si Hf Hf Si Si", "substrate_atoms": 30, "positions_from_the_learned_potential_A": [[3.72, 0.01, 6.9], [1.86, 2.64, 6.8], [3.73, 2.64, 9.6], [1.86, 0.01, 9.59], [0.0, 0.0, 12.27], [1.87, 2.64, 12.27], [3.73, 2.85, 15.07], [1.87, 0.26, 14.83], [3.73, 0.12, 17.44], [1.86, 2.84, 17.94], [3.72, 5.28, 6.9], [1.86, 7.92, 6.8], [3.73, 7.92, 9.6], [1.86, 5.28, 9.59], [0.0, 5.28, 12.27], [1.87, 7.91, 12.27], [3.73, 8.09, 14.92], [1.86, 5.42, 14.89], [3.72, 5.62, 17.64], [1.86, 8.33, 17.51], [3.72, 10.56, 6.9], [1.86, 13.2, 6.8], [3.73, 13.2, 9.6], [1.86, 10.56, 9.59], [0.0, 10.55, 12.27], [1.87, 13.19, 12.27], [3.73, 13.32, 14.91], [1.87, 10.73, 15.11], [3.72, 10.83, 18.26], [1.86, 13.34, 17.53], [1.86, 10.8, 31.6], [1.86, 14.44, 31.15], [3.73, 9.13, 30.51], [3.72, 12.49, 30.31], [3.72, 15.17, 29.67], [1.86, 10.61, 29.27], [1.86, 12.8, 28.38], [3.73, 8.11, 27.95], [3.72, 10.75, 27.31], [3.73, 14.18, 27.02], [1.86, 8.93, 26.37], [1.86, 12.18, 26.02], [1.86, 14.36, 25.1], [3.73, 9.71, 24.75], [3.72, 12.37, 24.08], [1.86, 7.86, 23.82], [1.86, 10.52, 23.18], [1.86, 13.79, 22.78], [3.73, 8.02, 21.88], [3.73, 11.31, 21.49], [3.73, 14.01, 20.87], [1.86, 9.45, 20.67], [1.86, 12.16, 20.05], [1.86, 15.61, 19.52], [3.73, 2.88, 31.6], [3.72, 6.53, 31.15], [1.86, 1.21, 30.51], [1.86, 4.57, 30.31], [1.86, 7.26, 29.67], [3.73, 2.69, 29.27], [3.72, 4.89, 28.38], [1.86, 0.19, 27.95], [1.86, 2.84, 27.31], [1.86, 6.26, 27.02], [3.72, 1.01, 26.37], [3.73, 4.26, 26.02], [3.73, 6.44, 25.1], [1.86, 1.8, 24.74], [1.86, 4.45, 24.09], [3.73, 15.79, 23.81], [3.73, 2.61, 23.16], [3.73, 5.83, 22.73], [1.86, 0.15, 21.86], [1.86, 3.43, 21.51], [1.86, 6.13, 20.78], [3.73, 1.57, 20.63], [3.72, 4.18, 20.05], [3.73, 7.84, 19.49]], "relaxed_positions_A": [[3.72, 0.01, 6.9], [1.86, 2.64, 6.8], [3.73, 2.64, 9.6], [1.86, 0.01, 9.59], [0.0, 0.0, 12.27], [1.87, 2.64, 12.27], [3.73, 2.76, 15.0], [1.86, 0.13, 14.83], [3.73, 0.05, 17.45], [1.86, 2.79, 17.78], [3.72, 5.28, 6.9], [1.86, 7.92, 6.8], [3.73, 7.92, 9.6], [1.86, 5.28, 9.59], [0.0, 5.28, 12.27], [1.87, 7.91, 12.27], [3.73, 8.07, 14.9], [1.86, 5.38, 14.88], [3.73, 5.57, 17.61], [1.86, 8.27, 17.44], [3.72, 10.56, 6.9], [1.86, 13.2, 6.8], [3.73, 13.2, 9.6], [1.86, 10.56, 9.59], [0.0, 10.55, 12.27], [1.87, 13.19, 12.27], [3.73, 13.24, 14.89], [1.86, 10.68, 15.12], [3.73, 10.77, 18.28], [1.86, 13.26, 17.42], [1.86, 10.8, 31.62], [1.86, 14.44, 31.17], [3.73, 9.13, 30.53], [3.73, 12.49, 30.33], [3.73, 15.17, 29.69], [1.86, 10.61, 29.29], [1.86, 12.8, 28.4], [3.73, 8.11, 27.97], [3.73, 10.75, 27.33], [3.73, 14.18, 27.04], [1.86, 8.93, 26.39], [1.86, 12.18, 26.04], [1.86, 14.36, 25.12], [3.73, 9.7, 24.76], [3.73, 12.37, 24.09], [1.86, 7.84, 23.84], [1.86, 10.51, 23.18], [1.86, 13.79, 22.78], [3.73, 8.01, 21.89], [3.73, 11.3, 21.49], [3.73, 13.99, 20.86], [1.86, 9.42, 20.7], [1.86, 12.12, 20.02], [1.86, 15.57, 19.51], [3.73, 2.88, 31.62], [3.73, 6.53, 31.17], [1.86, 1.21, 30.53], [1.86, 4.57, 30.33], [1.86, 7.26, 29.69], [3.73, 2.69, 29.29], [3.73, 4.89, 28.4], [1.86, 0.19, 27.97], [1.86, 2.84, 27.33], [1.86, 6.26, 27.04], [3.72, 1.01, 26.39], [3.73, 4.26, 26.04], [3.73, 6.44, 25.12], [1.86, 1.8, 24.75], [1.86, 4.45, 24.09], [3.73, 15.78, 23.8], [3.73, 2.61, 23.14], [3.73, 5.82, 22.74], [1.86, 0.19, 21.86], [1.86, 3.47, 21.48], [1.86, 6.15, 20.78], [3.73, 1.59, 20.58], [3.73, 4.21, 20.03], [3.73, 7.83, 19.48]], "largest_force_eV_per_A": 0.018}, "run_times": ["structure search with the learned potential PET-MAD and D3 (78 atoms): 111 s on 16 vCPUs (AMD EPYC).", "r²SCAN+rVV10 relaxation of a slab in our DFT code, 3 runs (30 to 78 atoms): 33 to 208 s each on 16 vCPUs (Intel Xeon).", "r²SCAN+rVV10 single point of a slab in our DFT code, 3 runs (30 to 78 atoms): 54 to 315 s each on 16 vCPUs (Intel Xeon)."]}